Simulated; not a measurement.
{"series": "A film of tetragonal (P4mm) PbTiO₃ (001), 17 cation planes thick, at the polar bulk's lattice, between Au(001) electrodes", "what_changes": "the film's endings", "about": "These values are gathered from the members' own records, and the series may have further members that aren't given here. A pair of members is compared in the methods that have both. The methods disagree on it if two put it in opposite orders, each by more than any stated margin, and it's otherwise too close to tell if one is within that margin. Signs are counted likewise. A percentage is null where the mean size is within the margin. Agreement between methods doesn't show that they're right.", "quantities": [{"quantity": "the electron barrier at the top electrode, with the polarisation pointing towards it, with HSE06's band edges, in eV", "methods_and_checks": ["Each is a shorted, periodic stack at 0 K, relaxed in r²SCAN+rVV10 in VASP from one domain, with interfaces that the learned potential PET-MAD proposed. The other methods are single points on that structure. The electrodes are strained onto the film, by amounts and in cells that can differ between members. An alloy is one ordered arrangement. A stack with an electrode of pure Fe, Co or Ni has collinear spin, and any other has no spin, even if it's magnetic. A barrier is the distance from the Fermi level to the film's band edge, extrapolated to its outermost cations along the straight line of the electrostatic potential at its middle's atoms, whose slope is the field. In a polar (001) fluorite that line is fitted with a tail from each face, which falls to 31% a plane, so its field is the one that the middle would have without the faces' distortions. The values with HSE06's edges are r²SCAN+rVV10's, moved by HSE06's shift of the edge in the film's bulk, so for one bulk their changes are r²SCAN+rVV10's own. These ideal interfaces miss our marks against measured ones, which are rough, oxidised and full of defects. Our 52 barriers with HSE06's edges are a mean of 0.6 eV (28%) off, counting three that we couldn't calculate as wholly wrong, and their changes between electrodes 0.47 eV (94%), with 71% of signs right. In GaN the Fermi level always came out too near the valence band, by up to 1.2 eV. In our own tests, HSE06 in the whole stack differed from its edges alone by a mean of 0.15 eV, and by up to 0.7 (25%). An electrode twice as thick moved two stacks' barriers by up to 0.07 eV (3%), and Quantum ESPRESSO matched VASP's PBEsol barriers to a mean of 0.01 eV (under 1%). Faces of nearly the same energy can have very different barriers, and the search can miss a lower one. Between HfO₂, Hf₀.₅Zr₀.₅O₂ and ZrO₂ on one electrode, beyond the usual shift between those films, 30% of the barriers differed by over 0.25 eV (14% of their mean), and the worst by 2.5 eV, which can reverse the change on switching. So such a difference may come from the face that was found, and not from the film or electrode."], "members": [{"member": "ending in PbO", "note": "It has doubts on the k-mesh and a band edge that may pin a lower method.", "HSE06's edges on r²SCAN+rVV10's line-up": 0.94}, {"member": "ending in TiO₂", "note": "It has doubts on the k-mesh and carriers that may spill into the film in r²SCAN+rVV10.", "HSE06's edges on r²SCAN+rVV10's line-up": 0.79}]}, {"quantity": "the electron barrier at the top electrode, with the polarisation pointing towards it, in eV", "methods_and_checks": ["Each is a shorted, periodic stack at 0 K, relaxed in r²SCAN+rVV10 in VASP from one domain, with interfaces that the learned potential PET-MAD proposed. The other methods are single points on that structure. The electrodes are strained onto the film, by amounts and in cells that can differ between members. An alloy is one ordered arrangement. A stack with an electrode of pure Fe, Co or Ni has collinear spin, and any other has no spin, even if it's magnetic. A barrier is the distance from the Fermi level to the film's band edge, extrapolated to its outermost cations along the straight line of the electrostatic potential at its middle's atoms, whose slope is the field. In a polar (001) fluorite that line is fitted with a tail from each face, which falls to 31% a plane, so its field is the one that the middle would have without the faces' distortions. These ideal interfaces miss our marks against measured ones, which are rough, oxidised and full of defects. Our 52 barriers with HSE06's edges are a mean of 0.6 eV (28%) off, counting three that we couldn't calculate as wholly wrong, and their changes between electrodes 0.47 eV (94%), with 71% of signs right. In GaN the Fermi level always came out too near the valence band, by up to 1.2 eV. In our own tests, HSE06 in the whole stack differed from its edges alone by a mean of 0.15 eV, and by up to 0.7 (25%). An electrode twice as thick moved two stacks' barriers by up to 0.07 eV (3%), and Quantum ESPRESSO matched VASP's PBEsol barriers to a mean of 0.01 eV (under 1%). Faces of nearly the same energy can have very different barriers, and the search can miss a lower one. Between HfO₂, Hf₀.₅Zr₀.₅O₂ and ZrO₂ on one electrode, beyond the usual shift between those films, 30% of the barriers differed by over 0.25 eV (14% of their mean), and the worst by 2.5 eV, which can reverse the change on switching. So such a difference may come from the face that was found, and not from the film or electrode."], "members": [{"member": "ending in PbO", "note": "It has doubts on the k-mesh and a band edge that may pin a lower method.", "r²SCAN+rVV10": 0.42, "PBEsol": 0.31, "LDA": 0.25, "RPBE": 0.31, "TASK": 0.5}, {"member": "ending in TiO₂", "note": "It has doubts on the k-mesh and carriers that may spill into the film in r²SCAN+rVV10.", "r²SCAN+rVV10": 0.27, "PBEsol": 0.13, "LDA": 0.09, "RPBE": 0.16, "TASK": 0.37}], "agreement": {"margin": 0.05, "all methods": {"on_each_member's_sign": {"agree": 2, "disagree": 0}, "on_each_pair's_order": {"agree": 1, "disagree": 0}}, "PBEsol against r²SCAN+rVV10": {"on_each_member's_sign": {"agree": 2, "disagree": 0}, "on_each_pair's_order": {"agree": 1, "disagree": 0}, "mean_difference": -0.125, "mean_absolute_difference_as_percent_of_the_mean_size": 36.2, "mean_absolute_difference_in_changes_between_members_as_percent_of_their_mean_size": 20.0}, "LDA against r²SCAN+rVV10": {"on_each_member's_sign": {"agree": 2, "disagree": 0}, "on_each_pair's_order": {"agree": 1, "disagree": 0}, "mean_difference": -0.175, "mean_absolute_difference_as_percent_of_the_mean_size": 50.7, "mean_absolute_difference_in_changes_between_members_as_percent_of_their_mean_size": 6.7}, "RPBE against r²SCAN+rVV10": {"on_each_member's_sign": {"agree": 2, "disagree": 0}, "on_each_pair's_order": {"agree": 1, "disagree": 0}, "mean_difference": -0.11, "mean_absolute_difference_as_percent_of_the_mean_size": 31.9, "mean_absolute_difference_in_changes_between_members_as_percent_of_their_mean_size": 0.0}, "TASK against r²SCAN+rVV10": {"on_each_member's_sign": {"agree": 2, "disagree": 0}, "on_each_pair's_order": {"agree": 1, "disagree": 0}, "mean_difference": 0.09, "mean_absolute_difference_as_percent_of_the_mean_size": 26.1, "mean_absolute_difference_in_changes_between_members_as_percent_of_their_mean_size": 13.3}}}, {"quantity": "the electron barrier at the top electrode, with the polarisation pointing away from it, with HSE06's band edges, in eV", "methods_and_checks": ["Each is a shorted, periodic stack at 0 K, relaxed in r²SCAN+rVV10 in VASP from one domain, with interfaces that the learned potential PET-MAD proposed. The other methods are single points on that structure. The electrodes are strained onto the film, by amounts and in cells that can differ between members. An alloy is one ordered arrangement. A stack with an electrode of pure Fe, Co or Ni has collinear spin, and any other has no spin, even if it's magnetic. A barrier is the distance from the Fermi level to the film's band edge, extrapolated to its outermost cations along the straight line of the electrostatic potential at its middle's atoms, whose slope is the field. In a polar (001) fluorite that line is fitted with a tail from each face, which falls to 31% a plane, so its field is the one that the middle would have without the faces' distortions. The values with HSE06's edges are r²SCAN+rVV10's, moved by HSE06's shift of the edge in the film's bulk, so for one bulk their changes are r²SCAN+rVV10's own. These ideal interfaces miss our marks against measured ones, which are rough, oxidised and full of defects. Our 52 barriers with HSE06's edges are a mean of 0.6 eV (28%) off, counting three that we couldn't calculate as wholly wrong, and their changes between electrodes 0.47 eV (94%), with 71% of signs right. In GaN the Fermi level always came out too near the valence band, by up to 1.2 eV. In our own tests, HSE06 in the whole stack differed from its edges alone by a mean of 0.15 eV, and by up to 0.7 (25%). An electrode twice as thick moved two stacks' barriers by up to 0.07 eV (3%), and Quantum ESPRESSO matched VASP's PBEsol barriers to a mean of 0.01 eV (under 1%). Faces of nearly the same energy can have very different barriers, and the search can miss a lower one. Between HfO₂, Hf₀.₅Zr₀.₅O₂ and ZrO₂ on one electrode, beyond the usual shift between those films, 30% of the barriers differed by over 0.25 eV (14% of their mean), and the worst by 2.5 eV, which can reverse the change on switching. So such a difference may come from the face that was found, and not from the film or electrode."], "members": [{"member": "ending in PbO", "note": "It has doubts on the k-mesh and a band edge that may pin a lower method.", "HSE06's edges on r²SCAN+rVV10's line-up": 2.06}, {"member": "ending in TiO₂", "note": "It has doubts on the k-mesh and carriers that may spill into the film in r²SCAN+rVV10.", "HSE06's edges on r²SCAN+rVV10's line-up": 1.69}]}, {"quantity": "the electron barrier at the top electrode, with the polarisation pointing away from it, in eV", "methods_and_checks": ["Each is a shorted, periodic stack at 0 K, relaxed in r²SCAN+rVV10 in VASP from one domain, with interfaces that the learned potential PET-MAD proposed. The other methods are single points on that structure. The electrodes are strained onto the film, by amounts and in cells that can differ between members. An alloy is one ordered arrangement. A stack with an electrode of pure Fe, Co or Ni has collinear spin, and any other has no spin, even if it's magnetic. A barrier is the distance from the Fermi level to the film's band edge, extrapolated to its outermost cations along the straight line of the electrostatic potential at its middle's atoms, whose slope is the field. In a polar (001) fluorite that line is fitted with a tail from each face, which falls to 31% a plane, so its field is the one that the middle would have without the faces' distortions. These ideal interfaces miss our marks against measured ones, which are rough, oxidised and full of defects. Our 52 barriers with HSE06's edges are a mean of 0.6 eV (28%) off, counting three that we couldn't calculate as wholly wrong, and their changes between electrodes 0.47 eV (94%), with 71% of signs right. In GaN the Fermi level always came out too near the valence band, by up to 1.2 eV. In our own tests, HSE06 in the whole stack differed from its edges alone by a mean of 0.15 eV, and by up to 0.7 (25%). An electrode twice as thick moved two stacks' barriers by up to 0.07 eV (3%), and Quantum ESPRESSO matched VASP's PBEsol barriers to a mean of 0.01 eV (under 1%). Faces of nearly the same energy can have very different barriers, and the search can miss a lower one. Between HfO₂, Hf₀.₅Zr₀.₅O₂ and ZrO₂ on one electrode, beyond the usual shift between those films, 30% of the barriers differed by over 0.25 eV (14% of their mean), and the worst by 2.5 eV, which can reverse the change on switching. So such a difference may come from the face that was found, and not from the film or electrode."], "members": [{"member": "ending in PbO", "note": "It has doubts on the k-mesh and a band edge that may pin a lower method.", "r²SCAN+rVV10": 1.53, "PBEsol": 1.31, "LDA": 1.26, "RPBE": 1.36, "TASK": 1.89}, {"member": "ending in TiO₂", "note": "It has doubts on the k-mesh and carriers that may spill into the film in r²SCAN+rVV10.", "r²SCAN+rVV10": 1.17, "PBEsol": 0.96, "LDA": 0.91, "RPBE": 1.01, "TASK": 1.43}], "agreement": {"margin": 0.05, "all methods": {"on_each_member's_sign": {"agree": 2, "disagree": 0}, "on_each_pair's_order": {"agree": 1, "disagree": 0}}, "PBEsol against r²SCAN+rVV10": {"on_each_member's_sign": {"agree": 2, "disagree": 0}, "on_each_pair's_order": {"agree": 1, "disagree": 0}, "mean_difference": -0.215, "mean_absolute_difference_as_percent_of_the_mean_size": 15.9, "mean_absolute_difference_in_changes_between_members_as_percent_of_their_mean_size": 2.8}, "LDA against r²SCAN+rVV10": {"on_each_member's_sign": {"agree": 2, "disagree": 0}, "on_each_pair's_order": {"agree": 1, "disagree": 0}, "mean_difference": -0.265, "mean_absolute_difference_as_percent_of_the_mean_size": 19.6, "mean_absolute_difference_in_changes_between_members_as_percent_of_their_mean_size": 2.8}, "RPBE against r²SCAN+rVV10": {"on_each_member's_sign": {"agree": 2, "disagree": 0}, "on_each_pair's_order": {"agree": 1, "disagree": 0}, "mean_difference": -0.165, "mean_absolute_difference_as_percent_of_the_mean_size": 12.2, "mean_absolute_difference_in_changes_between_members_as_percent_of_their_mean_size": 2.8}, "TASK against r²SCAN+rVV10": {"on_each_member's_sign": {"agree": 2, "disagree": 0}, "on_each_pair's_order": {"agree": 1, "disagree": 0}, "mean_difference": 0.31, "mean_absolute_difference_as_percent_of_the_mean_size": 23.0, "mean_absolute_difference_in_changes_between_members_as_percent_of_their_mean_size": 27.8}}}, {"quantity": "the upward polarisation in the film's middle, as a share of the bulk's at the same strain, after relaxing from the upward state", "methods_and_checks": ["Each is a shorted, periodic stack at 0 K, relaxed in r²SCAN+rVV10 in VASP from one domain, with interfaces that the learned potential PET-MAD proposed. The other methods are single points on that structure. The electrodes are strained onto the film, by amounts and in cells that can differ between members. An alloy is one ordered arrangement. A stack with an electrode of pure Fe, Co or Ni has collinear spin, and any other has no spin, even if it's magnetic. The barriers' changes on switching also miss our mark. Eight are a mean of 0.7 eV (130%) from measured ones, which is worse than guessing no change. SrRuO₃'s screening length on BaTiO₃ is 2.1 and 3.4 times two measured ones. An electrode twice as thick moved two stacks' changes by 0.05 eV (14 and 10%). Faces of nearly the same energy can have very different barriers, and the search can miss a lower one. Between HfO₂, Hf₀.₅Zr₀.₅O₂ and ZrO₂ on one electrode, beyond the usual shift between those films, 30% of the barriers differed by over 0.25 eV (14% of their mean), and the worst by 2.5 eV, which can reverse the change on switching. So such a difference may come from the face that was found, and not from the film or electrode."], "members": [{"member": "ending in PbO", "note": "It has doubts on the k-mesh and a band edge that may pin a lower method.", "r²SCAN+rVV10": 0.74}, {"member": "ending in TiO₂", "note": "It has doubts on the k-mesh and carriers that may spill into the film in r²SCAN+rVV10.", "r²SCAN+rVV10": 0.82}]}, {"quantity": "the top electrode's electron barrier with the polarisation pointing away from it, less that with it pointing towards it, in eV", "methods_and_checks": ["Each is a shorted, periodic stack at 0 K, relaxed in r²SCAN+rVV10 in VASP from one domain, with interfaces that the learned potential PET-MAD proposed. The other methods are single points on that structure. The electrodes are strained onto the film, by amounts and in cells that can differ between members. An alloy is one ordered arrangement. A stack with an electrode of pure Fe, Co or Ni has collinear spin, and any other has no spin, even if it's magnetic. A barrier is the distance from the Fermi level to the film's band edge, extrapolated to its outermost cations along the straight line of the electrostatic potential at its middle's atoms, whose slope is the field. In a polar (001) fluorite that line is fitted with a tail from each face, which falls to 31% a plane, so its field is the one that the middle would have without the faces' distortions. A cubic electrode on a perovskite starts from one registry in both polarities, and otherwise each polarity has its own lowest interfaces. A change in their bonding can outweigh the imperfect screening, and reverse the sign. The barriers' changes on switching also miss our mark. Eight are a mean of 0.7 eV (130%) from measured ones, which is worse than guessing no change. SrRuO₃'s screening length on BaTiO₃ is 2.1 and 3.4 times two measured ones. An electrode twice as thick moved two stacks' changes by 0.05 eV (14 and 10%). Faces of nearly the same energy can have very different barriers, and the search can miss a lower one. Between HfO₂, Hf₀.₅Zr₀.₅O₂ and ZrO₂ on one electrode, beyond the usual shift between those films, 30% of the barriers differed by over 0.25 eV (14% of their mean), and the worst by 2.5 eV, which can reverse the change on switching. So such a difference may come from the face that was found, and not from the film or electrode."], "members": [{"member": "ending in PbO", "note": "It has doubts on the k-mesh and a band edge that may pin a lower method.", "r²SCAN+rVV10": 1.12, "PBEsol": 1.0, "LDA": 1.01, "RPBE": 1.05, "TASK": 1.39}, {"member": "ending in TiO₂", "note": "It has doubts on the k-mesh and carriers that may spill into the film in r²SCAN+rVV10.", "r²SCAN+rVV10": 0.9, "PBEsol": 0.83, "LDA": 0.82, "RPBE": 0.85, "TASK": 1.06}], "agreement": {"margin": 0.05, "all methods": {"on_each_member's_sign": {"agree": 2, "disagree": 0}, "on_each_pair's_order": {"agree": 1, "disagree": 0}}, "PBEsol against r²SCAN+rVV10": {"on_each_member's_sign": {"agree": 2, "disagree": 0}, "on_each_pair's_order": {"agree": 1, "disagree": 0}, "mean_difference": -0.095, "mean_absolute_difference_as_percent_of_the_mean_size": 9.4, "mean_absolute_difference_in_changes_between_members_as_percent_of_their_mean_size": 22.7}, "LDA against r²SCAN+rVV10": {"on_each_member's_sign": {"agree": 2, "disagree": 0}, "on_each_pair's_order": {"agree": 1, "disagree": 0}, "mean_difference": -0.095, "mean_absolute_difference_as_percent_of_the_mean_size": 9.4, "mean_absolute_difference_in_changes_between_members_as_percent_of_their_mean_size": 13.6}, "RPBE against r²SCAN+rVV10": {"on_each_member's_sign": {"agree": 2, "disagree": 0}, "on_each_pair's_order": {"agree": 1, "disagree": 0}, "mean_difference": -0.06, "mean_absolute_difference_as_percent_of_the_mean_size": 5.9, "mean_absolute_difference_in_changes_between_members_as_percent_of_their_mean_size": 9.1}, "TASK against r²SCAN+rVV10": {"on_each_member's_sign": {"agree": 2, "disagree": 0}, "on_each_pair's_order": {"agree": 1, "disagree": 0}, "mean_difference": 0.215, "mean_absolute_difference_as_percent_of_the_mean_size": 21.3, "mean_absolute_difference_in_changes_between_members_as_percent_of_their_mean_size": 50.0}}}, {"quantity": "the top electrode's effective screening length, in Å", "methods_and_checks": ["Each is a shorted, periodic stack at 0 K, relaxed in r²SCAN+rVV10 in VASP from one domain, with interfaces that the learned potential PET-MAD proposed. The other methods are single points on that structure. The electrodes are strained onto the film, by amounts and in cells that can differ between members. An alloy is one ordered arrangement. A stack with an electrode of pure Fe, Co or Ni has collinear spin, and any other has no spin, even if it's magnetic. A barrier is the distance from the Fermi level to the film's band edge, extrapolated to its outermost cations along the straight line of the electrostatic potential at its middle's atoms, whose slope is the field. In a polar (001) fluorite that line is fitted with a tail from each face, which falls to 31% a plane, so its field is the one that the middle would have without the faces' distortions. The effective screening length is ε₀ times the barrier's change on switching, over the displacement field's. A cubic electrode on a perovskite starts from one registry in both polarities, and otherwise each polarity has its own lowest interfaces. A change in their bonding can outweigh the imperfect screening, and reverse the sign. The barriers' changes on switching also miss our mark. Eight are a mean of 0.7 eV (130%) from measured ones, which is worse than guessing no change. SrRuO₃'s screening length on BaTiO₃ is 2.1 and 3.4 times two measured ones. An electrode twice as thick moved two stacks' changes by 0.05 eV (14 and 10%). Faces of nearly the same energy can have very different barriers, and the search can miss a lower one. Between HfO₂, Hf₀.₅Zr₀.₅O₂ and ZrO₂ on one electrode, beyond the usual shift between those films, 30% of the barriers differed by over 0.25 eV (14% of their mean), and the worst by 2.5 eV, which can reverse the change on switching. So such a difference may come from the face that was found, and not from the film or electrode."], "members": [{"member": "ending in PbO", "note": "It has doubts on the k-mesh and a band edge that may pin a lower method.", "r²SCAN+rVV10": 0.075}, {"member": "ending in TiO₂", "note": "It has doubts on the k-mesh and carriers that may spill into the film in r²SCAN+rVV10.", "r²SCAN+rVV10": 0.054}]}, {"quantity": "the field along the polarisation, in MV/cm", "methods_and_checks": ["Each is a shorted, periodic stack at 0 K, relaxed in r²SCAN+rVV10 in VASP from one domain, with interfaces that the learned potential PET-MAD proposed. The other methods are single points on that structure. The electrodes are strained onto the film, by amounts and in cells that can differ between members. An alloy is one ordered arrangement. A stack with an electrode of pure Fe, Co or Ni has collinear spin, and any other has no spin, even if it's magnetic. A barrier is the distance from the Fermi level to the film's band edge, extrapolated to its outermost cations along the straight line of the electrostatic potential at its middle's atoms, whose slope is the field. In a polar (001) fluorite that line is fitted with a tail from each face, which falls to 31% a plane, so its field is the one that the middle would have without the faces' distortions. A cubic electrode on a perovskite starts from one registry in both polarities, and otherwise each polarity has its own lowest interfaces. A change in their bonding can outweigh the imperfect screening, and reverse the sign. The barriers' changes on switching also miss our mark. Eight are a mean of 0.7 eV (130%) from measured ones, which is worse than guessing no change. SrRuO₃'s screening length on BaTiO₃ is 2.1 and 3.4 times two measured ones. An electrode twice as thick moved two stacks' changes by 0.05 eV (14 and 10%). Faces of nearly the same energy can have very different barriers, and the search can miss a lower one. Between HfO₂, Hf₀.₅Zr₀.₅O₂ and ZrO₂ on one electrode, beyond the usual shift between those films, 30% of the barriers differed by over 0.25 eV (14% of their mean), and the worst by 2.5 eV, which can reverse the change on switching. So such a difference may come from the face that was found, and not from the film or electrode."], "members": [{"member": "ending in PbO", "note": "It has doubts on the k-mesh and a band edge that may pin a lower method.", "r²SCAN+rVV10": -3.44, "PBEsol": -3.07, "LDA": -3.12, "RPBE": -3.25, "TASK": -4.29}, {"member": "ending in TiO₂", "note": "It has doubts on the k-mesh and carriers that may spill into the film in r²SCAN+rVV10.", "r²SCAN+rVV10": -2.76, "PBEsol": -2.56, "LDA": -2.5, "RPBE": -2.59, "TASK": -3.25}], "agreement": {"margin": 0.3, "all methods": {"on_each_member's_sign": {"agree": 2, "disagree": 0}, "on_each_pair's_order": {"agree": 1, "disagree": 0}}, "PBEsol against r²SCAN+rVV10": {"on_each_member's_sign": {"agree": 2, "disagree": 0}, "on_each_pair's_order": {"agree": 1, "disagree": 0}, "mean_difference": 0.285, "mean_absolute_difference_as_percent_of_the_mean_size": 9.2, "mean_absolute_difference_in_changes_between_members_as_percent_of_their_mean_size": 25.0}, "LDA against r²SCAN+rVV10": {"on_each_member's_sign": {"agree": 2, "disagree": 0}, "on_each_pair's_order": {"agree": 1, "disagree": 0}, "mean_difference": 0.29, "mean_absolute_difference_as_percent_of_the_mean_size": 9.4, "mean_absolute_difference_in_changes_between_members_as_percent_of_their_mean_size": 8.8}, "RPBE against r²SCAN+rVV10": {"on_each_member's_sign": {"agree": 2, "disagree": 0}, "on_each_pair's_order": {"agree": 1, "disagree": 0}, "mean_difference": 0.18, "mean_absolute_difference_as_percent_of_the_mean_size": 5.8, "mean_absolute_difference_in_changes_between_members_as_percent_of_their_mean_size": 2.9}, "TASK against r²SCAN+rVV10": {"on_each_member's_sign": {"agree": 2, "disagree": 0}, "on_each_pair's_order": {"agree": 1, "disagree": 0}, "mean_difference": -0.67, "mean_absolute_difference_as_percent_of_the_mean_size": 21.6, "mean_absolute_difference_in_changes_between_members_as_percent_of_their_mean_size": 52.9}}}]}